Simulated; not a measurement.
{"formula": "BaTiO3", "space_group": "Pm-3m", "property": "the elastic constants, and the bulk, shear and Young's moduli", "method": {"name": "small strains, starting from the crystal as relaxed in rev-vdW-DF2", "program": "VASP 6.6.1", "run_in": "rev-vdW-DF2", "as_run": ["VASP strained the relaxed crystal, in rev-vdW-DF2."], "in_general": "The cell is strained slightly along each independent direction, its atoms are relaxed, and the elastic constants are read from the stresses, in the ground state's own method and magnetic order. The moduli are Hill's means for a dense polycrystal at 0 K. They say how a perfect crystal gives at first, and nothing of when it yields or breaks. Our DFT code, VASP or ABINIT gives the forces and stresses, and our own scripts fit the constants to them. Outside our DFT code they also relax the atoms, and they correct VASP's stress for its cutoff."}, "notes": ["VASP strained the relaxed crystal, in rev-vdW-DF2."], "structure": {"cell": {"a": 3.996}, "sites": [["Ba", "1a", 0, 0, 0], ["Ti", "1b", 0.5, 0.5, 0.5], ["O", "3c", 0, 0.5, 0.5]], "relaxed_in": "rev-vdW-DF2", "starting_structure": "a calculated one from the Materials Project"}, "values": {"bulk_modulus_in_GPa": 172, "shear_modulus_in_GPa": 114, "Young's_modulus_in_GPa": 280}, "notes_on_the_results": {"notes": ["Elastic constants in GPa (atoms relaxed under strains of about 1%): C₁₁ = 305, C₁₂ = 106, C₄₄ = 125.", "A polycrystal, by Hill's mean: bulk modulus 172 GPa, shear modulus 114 GPa, Young's modulus 280 GPa, Poisson's ratio 0.23."]}, "run_times": {"this_calculation": ["The learned potential PET-OMat, finite-difference Hessian to precondition DFT's relaxation, 2 runs (5 atoms): 1 to 2 s each on 4 vCPUs (AMD EPYC).", "VASP, rev-vdW-DF2 relaxation in a fixed cell for the elastic constants, 2 runs (5 atoms, 250 k-points, 1 step): 34 to 59 s each on 16 vCPUs.", "Together these used 25 vCPU-minutes."]}}